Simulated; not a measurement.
{"formula": "ZrTaGa", "space_group": "Fmmm", "property": "electric field gradients and quadrupole couplings", "method": {"name": "r²SCAN", "program": "dft", "known_error": "In our tests on 74 crystals, 83 quadrupole couplings of various elements lay typically 10% from the measured ones, and within 25% four times in five, though small ones can be far off."}, "notes": ["The gradients are for atoms at rest. Vzz is the tensor's principal value of largest size. A coupling is the size of eQVzz/h, for the isotope's tabulated quadrupole moment Q (Stone, IAEA, INDC(NDS)-0833, 2021).", "Spin–orbit coupling is left out, which can move the gradients at and beside Ta. In our tests it moved some heavy elements' by next to nothing, and Bi's in Bi₂Se₃ by over half."], "caution": "Some of these results are doubtful; see the notes after them.", "values": {"sites": {"Zr": {"Vzz_1e21_V_per_m2": 9.4, "asymmetry": 0.34, "isotope": "91Zr", "quadrupole_coupling_size_MHz": 40.0, "highest_NQR_line_MHz": 11.7}, "Ta": {"Vzz_1e21_V_per_m2": -4.85, "asymmetry": 0.2, "isotope": "181Ta", "quadrupole_coupling_size_MHz": 372, "highest_NQR_line_MHz": 79.3}, "Ga": {"Vzz_1e21_V_per_m2": 6.64, "asymmetry": 0.19, "Vzz_axis": "along a (towards a neighbouring Ga)", "isotope": "69Ga", "quadrupole_coupling_size_MHz": 27.5, "highest_NQR_line_MHz": 13.8}}}, "structure": {"cell": {"a": 5.24, "b": 9.009, "c": 9.29}, "sites": [["Zr", "8h", 0, 0.1549, 0], ["Ta", "8i", 0, 0, 0.3475], ["Ga", "8f", 0.25, 0.25, 0.25]], "relaxed_in": "r²SCAN", "starting_structure": "a calculated one from the Open Quantum Materials Database"}, "ground_state": {"method": "r²SCAN", "program": "dft", "energy_above_hull_meV_per_atom": 51, "magnetic_order": "none"}, "notes_on_the_results": {"notes": ["By Löwdin's projections, Ga's p orbital along the axis of Vzz holds 0.75 electrons, and the two across it 0.97 each on average. These counts move charge from anions to cations, so they compare only between sites with like neighbours, and to about 0.03 electron. In our tests such counts followed large changes of a gradient, but not always those of about 10%.", "At Zr and Ta, a coarser mesh of k-points may change the gradient by up to a quarter, or by 0.04 × 10²¹ V/m² where it is small."]}, "run_times": {"this_property": ["r²SCAN single point with electric field gradients (6 atoms, 3,645 k-points): 9 s on 16 vCPUs (AMD EPYC).", "r²SCAN single point with electric field gradients (6 atoms, 12×12×12 k-mesh): 41 s on 4 vCPUs (Intel Xeon).", "r²SCAN single point (6 atoms, 864 k-points): 43 s on 4 vCPUs (Intel Xeon).", "Together these used 8.0 vCPU-minutes."]}}